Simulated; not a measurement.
{"material": "amorphous Ge₀.₈Hf₀.₂O₂ on GaN", "family": "amorphous insulators on GaN and silicon carbide", "design": {"channel": "GaN", "host": "Ge", "guest": "Hf", "share": 0.2, "nitrogen": 0}, "what": "one cell of amorphous Ge₀.₈Hf₀.₂O₂", "formula": "Hf7Ge28O70", "method": "Quenched from the melt with the learned potential PET-MAD, which also gave the vibrations, and relaxed with its cell in r²SCAN (our DFT code). The gap with vibrations is from one snapshot, so its difference from the gap at rest is noisy. A gap is at Γ. It passes over one filled level for every 20 anions, and up to as many empty ones that are spread over fewer than ten atoms. The optical permittivity is from r²SCAN in VASP.", "check_against_measurements": {"summary": "Barriers for holes were compared with 18 photoemission values from three groups, mostly of simple oxides on GaN. A change of insulator within one group's values was 0.63 eV off, against 1.03 eV for predicting no change, but among the metal oxides alone it was hardly better than predicting no change. Barriers for electrons failed the same check (1.6 eV off, no better than no change), and oxynitrides, the interface's own dipole and the other properties are unchecked.", "properties": {"barrier for holes": {"bar": "missed, with an error in a change of 0.63 eV, where 0.5 was allowed and predicting no change gives 1.03", "least_change_taken_as_resolved": "0.65 eV"}}, "failed": {"barrier for electrons": "an error in a change of 1.63 eV, against a bar of 0.50 and 1.60 for predicting no change"}}, "known_limit": "Against 12 measured cases on GaN and SiC, ten of this method's conduction edges were within about 0.8 eV, as often high as low. MgO's was about 3 eV too low, and that of an oxide of Al and Ti 1.5 eV too high. So a change in the barrier for electrons between insulators was no better than predicting none.", "caveats": ["By our own rule, a cell is partly crystallised if its cations' strongest Bragg peak is over half a perfect crystal's. Glassy ones have 0.15 to 0.4 of it, and some lie between.", "The hybrid's gaps of these glasses can miss those of real films by about 2 eV either way. Silica's is 9.9 eV against a measured 8.9 (Afanas'ev and Stesmans, 2000), and MgO's barriers on GaN are 2.3 eV for holes and 0.1 for electrons, against a measured 1.2 and 2.8 (Supardan and colleagues, 2019)."], "quench_ps": 14.4, "partly_crystallised": false, "density_g_cm3": 4.237, "optical_permittivity_zz": 2.676, "gap_ev": {"r2scan": 3.679, "hse06": 4.829, "dielectric_dependent_pbe0": 6.892, "dielectric_dependent_pbe0_with_vibrations": 6.614}, "cations": {"Ge": {"anions_around": 4.107, "median_bond_angstrom": 1.75}, "Hf": {"anions_around": 5.429, "median_bond_angstrom": 2.001}}, "largest_force_left_ev_angstrom": 0.058, "structure_from_learned_potential": {"lattice_angstrom": [[12.018, 0.0, 0.0], [0.0, 12.018, 0.0], [0.0, 0.0, 12.018]], "sites_fractional": [["O", 0.059, 0.5034, 0.7678], ["O", 0.7931, 0.2825, 0.0846], ["O", 0.5583, 0.5511, 0.7495], ["O", 0.1417, 0.58, 0.9473], ["O", 0.7835, 0.6317, 0.7138], ["O", 0.2101, 0.7018, 0.7752], ["Ge", 0.6451, 0.6673, 0.7589], ["Ge", 0.8503, 0.5937, 0.457], ["Ge", 0.688, 0.5598, 0.9984], ["Ge", 0.0499, 0.8437, 0.3773], ["Ge", 0.2212, 0.7725, 0.6449], ["Ge", 0.2737, 0.8193, 0.2382], ["Ge", 0.8322, 0.342, 0.5269], ["O", 0.0008, 0.7271, 0.9014], ["O", 0.1606, 0.4327, 0.1204], ["O", 0.9724, 0.3047, 0.4701], ["Ge", 0.4825, 0.7633, 0.5804], ["O", 0.5298, 0.8775, 0.0785], ["O", 0.8358, 0.8603, 0.7247], ["Ge", 0.6387, 0.049, 0.788], ["O", 0.2001, 0.2827, 0.4126], ["O", 0.6335, 0.6509, 0.1019], ["Hf", 0.0746, 0.7204, 0.0534], ["Ge", 0.0721, 0.6414, 0.8106], ["O", 0.1798, 0.4927, 0.5378], ["O", 0.9958, 0.0409, 0.6993], ["O", 0.7903, 0.8534, 0.0576], ["O", 0.5586, 0.6075, 0.3332], ["O", 0.0114, 0.9001, 0.5068], ["O", 0.8862, 0.3629, 0.6571], ["Hf", 0.2799, 0.2041, 0.5913], ["Ge", 0.496, 0.1845, 0.9673], ["O", 0.4072, 0.0737, 0.9951], ["Ge", 0.67, 0.2774, 0.1646], ["O", 0.0171, 0.7082, 0.681], ["O", 0.6095, 0.4483, 0.9585], ["O", 0.0419, 0.1342, 0.3035], ["O", 0.6799, 0.1784, 0.2691], ["Ge", 0.0726, 0.2096, 0.4222], ["O", 0.3968, 0.5937, 0.9301], ["O", 0.5504, 0.0026, 0.6829], ["O", 0.3393, 0.4237, 0.7701], ["O", 0.1847, 0.8795, 0.3381], ["Ge", 0.4226, 0.6191, 0.3753], ["O", 0.9813, 0.5419, 0.5125], ["O", 0.4143, 0.3023, 0.9285], ["O", 0.0242, 0.8739, 0.0757], ["Ge", 0.9023, 0.9435, 0.0447], ["O", 0.7136, 0.6672, 0.9032], ["O", 0.9727, 0.4049, 0.9775], ["Ge", 0.8794, 0.9909, 0.7729], ["O", 0.5416, 0.7585, 0.8462], ["O", 0.4743, 0.88, 0.497], ["Hf", 0.6486, 0.8187, 0.9856], ["O", 0.84, 0.7239, 0.5204], ["O", 0.3363, 0.8567, 0.9507], ["O", 0.1324, 0.1078, 0.5216], ["O", 0.6595, 0.9487, 0.8885], ["O", 0.1347, 0.5123, 0.3389], ["O", 0.0306, 0.7011, 0.3732], ["Ge", 0.5075, 0.015, 0.544], ["O", 0.9528, 0.9029, 0.2892], ["O", 0.6128, 0.749, 0.6379], ["O", 0.6132, 0.0514, 0.4521], ["O", 0.8152, 0.6155, 0.3197], ["O", 0.6483, 0.4063, 0.2249], ["Ge", 0.1068, 0.6038, 0.456], ["Ge", 0.2933, 0.3023, 0.8321], ["Ge", 0.0661, 0.4959, 0.2126], ["Hf", 0.0442, 0.4134, 0.635], ["O", 0.216, 0.7383, 0.1346], ["O", 0.3598, 0.3382, 0.5408], ["Ge", 0.7127, 0.1411, 0.4033], ["Hf", 0.6816, 0.5649, 0.2413], ["O", 0.5607, 0.2226, 0.0893], ["Ge", 0.9265, 0.0448, 0.2769], ["O", 0.3306, 0.9395, 0.178], ["Ge", 0.8829, 0.3956, 0.0903], ["O", 0.194, 0.7112, 0.5177], ["O", 0.3523, 0.4913, 0.3606], ["O", 0.9123, 0.005, 0.9125], ["Ge", 0.1166, 0.4382, 0.9799], ["O", 0.3892, 0.094, 0.5359], ["O", 0.728, 0.2465, 0.5025], ["Ge", 0.0798, 0.989, 0.5958], ["O", 0.7712, 0.0819, 0.736], ["O", 0.8854, 0.0574, 0.1391], ["O", 0.1442, 0.2915, 0.6493], ["O", 0.5823, 0.168, 0.8517], ["O", 0.7757, 0.467, 0.4755], ["O", 0.3115, 0.184, 0.753], ["Hf", 0.4715, 0.4701, 0.8601], ["O", 0.4291, 0.6442, 0.5184], ["O", 0.1933, 0.9153, 0.651], ["O", 0.3705, 0.7794, 0.6811], ["Ge", 0.4026, 0.9395, 0.0521], ["Ge", 0.2728, 0.4123, 0.4531], ["Ge", 0.8736, 0.7342, 0.6637], ["O", 0.9527, 0.4004, 0.2194], ["O", 0.798, 0.5178, 0.087], ["O", 0.3676, 0.7332, 0.3072], ["O", 0.8427, 0.0772, 0.3919], ["O", 0.0056, 0.6117, 0.1515], ["O", 0.1748, 0.3233, 0.9124], ["Hf", 0.3783, 0.7355, 0.855]]}, "structure_after_r2scan": {"lattice_angstrom": [[11.893, -0.05, -0.106], [-0.05, 11.792, -0.033], [-0.106, -0.033, 12.305]], "sites_fractional": [["O", 0.0547, 0.5048, 0.762], ["O", 0.7847, 0.2762, 0.1141], ["O", 0.5593, 0.5446, 0.7549], ["O", 0.1333, 0.5713, 0.9476], ["O", 0.7867, 0.6329, 0.7172], ["O", 0.2079, 0.7016, 0.7788], ["Ge", 0.6472, 0.664, 0.7623], ["Ge", 0.8526, 0.5931, 0.4527], ["Ge", 0.6874, 0.5577, 0.999], ["Ge", 0.0429, 0.8481, 0.3703], ["Ge", 0.2154, 0.7695, 0.6491], ["Ge", 0.2698, 0.8181, 0.2389], ["Ge", 0.8365, 0.3382, 0.5241], ["O", 0.0006, 0.7299, 0.9015], ["O", 0.1604, 0.4285, 0.1212], ["O", 0.9794, 0.3016, 0.4708], ["Ge", 0.4809, 0.7574, 0.5849], ["O", 0.5384, 0.8873, 0.0704], ["O", 0.8337, 0.8686, 0.7127], ["Ge", 0.6419, 0.053, 0.7909], ["O", 0.2092, 0.2804, 0.4182], ["O", 0.6346, 0.6586, 0.0945], ["Hf", 0.0796, 0.7166, 0.0507], ["Ge", 0.0679, 0.6421, 0.8117], ["O", 0.1855, 0.4922, 0.5327], ["O", 0.9943, 0.0475, 0.691], ["O", 0.8, 0.857, 0.0513], ["O", 0.5524, 0.6297, 0.3206], ["O", 0.0082, 0.9055, 0.4981], ["O", 0.8917, 0.3622, 0.6514], ["Hf", 0.2863, 0.2008, 0.5936], ["Ge", 0.488, 0.184, 0.9676], ["O", 0.3972, 0.0728, 0.9972], ["Ge", 0.6514, 0.2823, 0.1752], ["O", 0.0178, 0.7152, 0.6839], ["O", 0.6048, 0.4443, 0.9633], ["O", 0.0516, 0.1307, 0.3032], ["O", 0.633, 0.1932, 0.2865], ["Ge", 0.0793, 0.2071, 0.421], ["O", 0.3963, 0.5936, 0.9281], ["O", 0.5551, 0.0053, 0.6844], ["O", 0.33, 0.4248, 0.7721], ["O", 0.1742, 0.8889, 0.3229], ["Ge", 0.4219, 0.6194, 0.3768], ["O", 0.9856, 0.5424, 0.5081], ["O", 0.4053, 0.3007, 0.9249], ["O", 0.0354, 0.8745, 0.0756], ["Ge", 0.9155, 0.9455, 0.0353], ["O", 0.7186, 0.6622, 0.9035], ["O", 0.965, 0.39, 0.9899], ["Ge", 0.8826, 0.9966, 0.77], ["O", 0.5445, 0.7583, 0.8474], ["O", 0.4731, 0.8756, 0.5035], ["Hf", 0.6547, 0.8198, 0.9826], ["O", 0.8367, 0.7215, 0.5213], ["O", 0.3349, 0.8518, 0.9554], ["O", 0.137, 0.1072, 0.5223], ["O", 0.6712, 0.9475, 0.8828], ["O", 0.1425, 0.5176, 0.335], ["O", 0.0275, 0.7023, 0.3729], ["Ge", 0.5163, 0.0119, 0.5464], ["O", 0.9393, 0.9053, 0.2865], ["O", 0.6118, 0.7461, 0.6447], ["O", 0.6275, 0.0351, 0.4581], ["O", 0.8115, 0.6183, 0.3199], ["O", 0.6313, 0.4189, 0.2222], ["Ge", 0.1108, 0.6049, 0.4511], ["Ge", 0.2816, 0.2988, 0.8261], ["Ge", 0.0704, 0.4967, 0.2128], ["Hf", 0.0507, 0.4143, 0.6312], ["O", 0.2228, 0.7327, 0.1329], ["O", 0.3688, 0.3389, 0.5514], ["Ge", 0.7045, 0.1421, 0.399], ["Hf", 0.676, 0.5771, 0.236], ["O", 0.55, 0.2259, 0.0889], ["Ge", 0.9299, 0.0507, 0.2628], ["O", 0.3429, 0.9328, 0.1828], ["Ge", 0.8781, 0.3899, 0.1027], ["O", 0.192, 0.7143, 0.5206], ["O", 0.3637, 0.4819, 0.3635], ["O", 0.9303, 0.0007, 0.904], ["Ge", 0.1103, 0.4281, 0.9847], ["O", 0.4003, 0.0964, 0.536], ["O", 0.7321, 0.2379, 0.5054], ["Ge", 0.0777, 0.9887, 0.5933], ["O", 0.7749, 0.0945, 0.7451], ["O", 0.9029, 0.0647, 0.1247], ["O", 0.1536, 0.2934, 0.6558], ["O", 0.5791, 0.167, 0.859], ["O", 0.7791, 0.4626, 0.4697], ["O", 0.3131, 0.1777, 0.7528], ["Hf", 0.4674, 0.4656, 0.8612], ["O", 0.4374, 0.6346, 0.5176], ["O", 0.1906, 0.9156, 0.6529], ["O", 0.3687, 0.772, 0.6817], ["Ge", 0.4031, 0.9372, 0.0546], ["Ge", 0.2847, 0.4101, 0.4594], ["Ge", 0.8721, 0.7369, 0.6605], ["O", 0.9545, 0.4013, 0.2262], ["O", 0.7953, 0.5155, 0.0912], ["O", 0.3369, 0.7274, 0.3302], ["O", 0.8379, 0.102, 0.3594], ["O", 0.008, 0.613, 0.1507], ["O", 0.1666, 0.3156, 0.9111], ["Hf", 0.3788, 0.7362, 0.8545]]}, "run_times": ["r²SCAN and HSE06 on the channel's crystal in our DFT code (4 atoms): 11 s on 16 vCPUs (Intel Xeon).", "melt, quench and vibrations of the glass with PET-MAD, 6 runs (105 atoms): 1,583 to 1,987 s each on 4 vCPUs (AMD EPYC).", "r²SCAN relaxation of the glass in our DFT code, 6 runs (105 atoms): 256 to 707 s each on 16 vCPUs (Intel Xeon).", "levels of the glass in our DFT code, once with HSE06 and twice with dielectric-dependent PBE0, 6 runs (105 atoms): 606 to 902 s each on 16 vCPUs (Intel Xeon).", "melt and quench of the insulator on the channel with PET-MAD, 10 runs (297 atoms): 825 to 1,916 s each on 16 vCPUs (AMD EPYC, Intel Xeon).", "r²SCAN relaxation of the stack in our DFT code, 10 runs (387 atoms): 425 to 1,431 s each on 16 vCPUs (Intel Xeon)."]}